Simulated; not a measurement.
{"formula": "RaAt2", "space_group": "Fm-3m", "property": "effective masses", "method": {"name": "r²SCAN+rVV10 without spin–orbit coupling or phonons, as the bare bands' conductivity masses, averaged over each edge's carriers at 300 K", "program": "The DFT code and BoltzTraP2 26.3.1", "known_error": "Without spin–orbit coupling, masses in compounds of Tl, Pb, Bi, Po or At can be far off, and in our tests on two lead chalcogenides were about four times the measured ones or more."}, "notes": ["The distance to the next band is the least at one k-point, among the states within 0.1 eV of the edge.", "Spin–orbit coupling on its heavy atoms can change the masses markedly.", "The remaining notes are on the crystal's structure and ground state.", "Nearly all the compounds of At and Ra from which the hull is built are copies of like elements' compounds, so a missing competing phase is likelier than usual.", "Spin–orbit coupling, left out unless a result names it, is strong in At. In our r²SCAN tests it raised four astatides' formation energies by 0.2 eV per At atom, lowered KAtF₄'s by as much, and narrowed the astatides' gaps by up to 0.9 eV.", "The gap in r²SCAN+rVV10 is typically 20 to 30% too narrow, by our tests.", "With spin–orbit coupling a gap in r²SCAN+rVV10 is usually too narrow, so it needn't be nearer the real one than the gap without."], "caution": "The crystal's structure or ground state is in some doubt; see the notes after the results.", "structure": {"cell": {"a": 8.629}, "sites": [["Ra", "4a", 0, 0, 0], ["At", "8c", 0.25, 0.25, 0.25]], "relaxed_in": "r²SCAN+rVV10", "starting_structure": "a guess, made by putting other elements into another crystal's structure, with its cell estimated from like compounds, by learned potentials and a fit to DFT's volumes"}, "values": {"electron_mass_mₑ": 0.23, "electron_density_of_states_mass_mₑ": 0.22, "effective_density_of_conduction_states_at_300_K_per_cm3": 2.6e+18, "conduction_bottom_at": "Γ", "distance_to_the_next_conduction_band_eV": 1.13, "hole_mass_mₑ": 0.68, "hole_density_of_states_mass_mₑ": 2.4, "effective_density_of_valence_states_at_300_K_per_cm3": 9.6e+19, "valence_top_at": "X", "distance_to_the_next_valence_band_eV": 0.23}, "ground_state": {"method": "r²SCAN+rVV10", "program": "dft", "energy_above_hull_meV_per_atom": 39, "magnetic_order": "none"}, "notes_on_the_results": {"notes": ["The remaining notes are on the crystal's structure and ground state.", "The crystal lies 39 meV per atom above another structure of this formula, one built by analogy with a form of BaI₂, in space group Pnma."]}, "run_times": {"this_property": ["r²SCAN+rVV10 single point with band energies, 6 runs (3 atoms, 4×4×4 k-mesh): from 7 s (bands at 20 k-points) to 30 s (bands at 210 k-points) on 4 vCPUs (Intel Xeon), summing to 2.0 min.", "BoltzTraP2, band interpolation and Boltzmann transport (3 atoms, 4 bands, 559 irreducible k-points): 15 s on 4 vCPUs (Intel Xeon).", "Together these used 9.1 vCPU-minutes."]}}